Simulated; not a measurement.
{"material": "amorphous SiO₂/largely crystalline HfO₂ with an oxide layer of Ag", "family": "dipole layers between amorphous silica and largely crystalline hafnia", "design": {"dopant": "Ag", "codopant": null, "share": 50}, "added_cations_1e14_per_cm2": {"Ag": 7.26}, "method": "Learned potentials made this structure. NEP89 quenched the two films, and PET-MAD relaxed them, and then, with every mass set to 25 u, melted the middle of the stack at 5000 K, held it at 3200 K for 4.5 ps, cooled it to 1400 K in 9 ps and then to 100 K, and relaxed it. r²SCAN at 500 eV (PAW, Γ point, dipole correction) then relaxed it for up to 12 steps, towards 0.12 eV/Å. Atoms tagged 0 stayed where the potentials put them, and those tagged 2 moved as one body. The undoped stacks' and crystalline oxides' values were calculated beforehand in the DFT code, with the same PAW files. A threshold shift is the vacuum step of a blank, which is the same stack with a layer of HfO₂, less this stack's.", "check_against_measurements": "This method missed its check: for six elements, differences between mean shifts were 0.32 V off, where 0.25 was allowed and predicting no change gives 0.44. That supports a large change's direction, and not its size. The other quantities are unchecked. No measured shift was compared for Ag.", "limits": "There is no silicon channel, gate metal or fixed charge, and the layer was put at the interface by hand. The potentials have no explicit long-range electrostatics. PET-MAD's energies favour large dipoles more than r²SCAN's do, so it probably exaggerates differences between layers. The slab's free faces can set its gap. The melt's height is fixed by an assumed volume for each oxide, which the added thickness mostly repeats.", "note": "This is one small glass. Its step scatters from glass to glass by 0.6 to 1.2 V, depending on the layer, so only the mean of many is a prediction. A state's shares are as the DFT code divides it among the atoms, and another division would give other shares.", "zero_of_the_shifts": "The blank only adds HfO₂ to HfO₂, which should shift nothing, yet its vacuum step lies 0.26 ± 0.05 V from that of the stack with no layer, for an unknown cause. So the zero of these shifts is unsure by about that much, and those from the blank were mostly more negative than the measured ones.", "threshold_shift_of_all_cells_V": {"mean": -0.943, "standard_error": 0.082, "cells": 121, "mean_from_the_stack_with_no_layer": -0.669}, "r2SCAN": {"vacuum_step_hafnia_less_silica_eV": -0.049, "slab_gap_eV": 2.122, "highest_filled_state_shares": {"Si": 0.01, "O": 0.39, "Hf": 0.02, "Ag": 0.58}, "lowest_empty_state_shares": {"Si": 0.04, "O": 0.43, "Hf": 0.04, "Ag": 0.49}, "threshold_shift_V": -1.578, "largest_force_left_eV_per_angstrom": 0.082, "dopants": {"Ag": {"effective_coordination_number": 2.89, "oxygen_bond_angstrom": 2.278, "share_of_its_oxygens_on_Si": 0.64, "share_of_its_oxygens_on_Hf": 0.59}}, "Si_O_Si_bridges": 41, "oxygens_on_one_Si": 14, "O_O_bonds": 0}, "structure_from_the_learned_potentials": {"cell_angstrom": [10.5, 10.5, 29.0], "elements": "Si Si O O Si O O Si O Si Si Si O O O O Si Si O O O O Si O O O O O Si O Si O O O O O Si O Si O Si O O O O O O O O O Si O Si Si Si Si O Si O O O O O Si Si O O O O O O Si O O O O O O Hf O O O O O Hf O O Hf O Hf O O Hf O O O Hf Hf O Hf Hf O O Hf O O O O Hf Hf O Hf Hf Hf O O O O Hf O O O O O O O Hf O Hf Hf O O Hf O O O O Hf Hf Hf O Hf O O O Ag O Ag O Ag Ag Ag O Ag Ag Ag", "tags": "100111101110010111010010101001011010100111000111111010001110000100111010112212212112222221111121121222211212222121211112221111112122212121211122111111111111", "positions_angstrom": [[5.843, 2.361, 16.428], [10.06, 7.42, 6.572], [2.42, 7.739, 7.711], [3.925, 8.365, 10.084], [10.056, 1.734, 13.818], [0.737, 3.206, 9.94], [6.294, 5.48, 10.519], [6.4, 3.985, 7.119], [6.907, 5.12, 14.186], [4.931, 5.011, 11.283], [7.408, 0.935, 12.966], [7.18, 6.887, 6.266], [9.618, 8.591, 7.624], [6.031, 0.099, 13.106], [2.889, 2.609, 8.635], [0.818, 9.468, 10.3], [1.247, 2.431, 11.367], [7.663, 4.903, 9.82], [6.654, 5.325, 6.176], [0.59, 6.962, 11.182], [2.307, 5.9, 5.915], [6.117, 7.909, 5.535], [5.312, 4.643, 14.269], [0.992, 3.598, 7.109], [4.209, 4.003, 10.258], [8.722, 7.001, 5.706], [9.239, 8.336, 11.283], [6.251, 1.048, 8.683], [8.091, 9.01, 7.989], [5.134, 4.257, 12.673], [3.432, 8.661, 8.561], [2.118, 1.118, 10.773], [0.637, 1.039, 14.755], [0.709, 1.144, 8.556], [8.253, 3.848, 10.891], [4.889, 4.062, 7.688], [9.468, 6.728, 11.149], [2.571, 5.163, 8.389], [4.986, 8.916, 6.16], [0.31, 9.121, 13.108], [1.586, 0.168, 9.541], [8.133, 0.295, 11.622], [0.806, 8.001, 5.668], [0.138, 6.085, 7.333], [6.625, 2.439, 6.538], [4.228, 5.771, 14.638], [6.787, 8.513, 11.728], [5.923, 6.398, 18.612], [10.445, 1.822, 12.215], [8.751, 6.138, 9.835], [3.816, 7.857, 11.624], [2.778, 10.134, 8.554], [0.854, 8.584, 11.694], [1.266, 2.675, 8.444], [3.678, 4.028, 8.755], [6.469, 0.862, 7.058], [3.941, 6.256, 11.497], [6.145, 8.963, 13.178], [7.102, 2.466, 12.808], [7.447, 4.266, 8.318], [7.717, 10.283, 7.002], [4.834, 8.659, 7.767], [3.55, 8.438, 5.474], [7.979, 9.306, 11.031], [1.484, 5.181, 7.163], [7.299, 7.582, 7.752], [2.139, 3.301, 12.324], [7.853, 9.489, 9.47], [8.659, 0.789, 14.056], [5.354, 0.035, 6.133], [4.708, 8.274, 12.924], [2.321, 7.546, 6.096], [7.108, 8.719, 14.425], [1.187, 7.268, 15.552], [3.575, 4.38, 23.475], [6.02, 7.874, 23.523], [9.54, 3.278, 14.165], [6.34, 6.122, 21.711], [7.457, 0.874, 21.991], [3.474, 6.748, 17.526], [3.619, 6.119, 21.514], [9.572, 8.979, 15.859], [1.418, 9.36, 17.111], [8.874, 9.622, 21.514], [7.457, 4.373, 21.997], [8.828, 7.874, 23.471], [3.574, 0.875, 23.466], [2.208, 7.871, 21.992], [6.015, 0.87, 23.516], [8.15, 4.123, 12.962], [7.314, 0.902, 19.866], [10.273, 8.8, 18.909], [10.436, 7.655, 17.277], [7.062, 3.039, 17.283], [8.821, 0.876, 23.467], [9.995, 3.309, 18.291], [7.803, 10.105, 16.072], [10.122, 6.122, 23.1], [2.188, 7.821, 19.892], [2.208, 4.373, 21.997], [4.873, 9.62, 23.094], [6.339, 2.624, 21.708], [1.094, 9.623, 21.713], [8.212, 2.424, 18.82], [0.852, 6.096, 18.114], [6.019, 4.369, 23.526], [2.051, 4.177, 19.837], [8.867, 2.627, 21.514], [4.871, 6.12, 23.102], [2.205, 0.874, 21.995], [3.618, 2.63, 21.516], [7.729, 6.141, 19.204], [7.46, 7.872, 21.996], [0.731, 2.493, 19.594], [1.089, 6.121, 21.705], [3.921, 9.459, 18.539], [7.691, 8.016, 19.92], [5.104, 8.134, 16.059], [8.581, 9.861, 19.298], [8.826, 4.38, 23.472], [3.621, 9.62, 21.51], [1.088, 2.622, 21.705], [2.086, 0.999, 19.725], [4.596, 1.945, 17.352], [7.646, 4.231, 19.808], [9.073, 5.919, 12.487], [0.951, 9.551, 15.011], [7.117, 9.134, 17.691], [10.12, 9.621, 23.101], [2.463, 6.033, 19.099], [0.77, 7.87, 23.522], [0.764, 0.874, 23.524], [4.87, 2.622, 23.101], [9.898, 1.056, 19.66], [0.768, 4.37, 23.522], [8.745, 6.461, 17.492], [3.577, 7.873, 23.465], [3.367, 7.314, 15.576], [10.119, 2.623, 23.099], [5.314, 8.179, 17.969], [8.606, 0.681, 17.534], [2.01, 9.606, 18.981], [6.344, 9.621, 21.703], [8.867, 6.124, 21.514], [2.888, 9.191, 14.894], [9.494, 4.375, 16.331], [5.289, 3.384, 15.253], [4.584, 1.222, 10.07], [6.43, 1.012, 15.703], [3.79, 0.237, 16.217], [7.62, 6.8, 15.562], [10.38, 6.364, 14.186], [2.397, 8.347, 12.111], [7.988, 1.872, 9.742], [4.457, 2.218, 19.478], [1.579, 5.255, 12.041]]}, "structure_after_r2SCAN": {"cell_angstrom": [10.5, 10.5, 29.0], "elements": "Si Si O O Si O O Si O Si Si Si O O O O Si Si O O O O Si O O O O O Si O Si O O O O O Si O Si O Si O O O O O O O O O Si O Si Si Si Si O Si O O O O O Si Si O O O O O O Si O O O O O O Hf O O O O O Hf O O Hf O Hf O O Hf O O O Hf Hf O Hf Hf O O Hf O O O O Hf Hf O Hf Hf Hf O O O O Hf O O O O O O O Hf O Hf Hf O O Hf O O O O Hf Hf Hf O Hf O O O Ag O Ag O Ag Ag Ag O Ag Ag Ag", "tags": "100111101110010111010010101001011010100111000111111010001110000100111010112212212112222221111121121222211212222121211112221111112122212121211122111111111111", "positions_angstrom": [[5.693, 2.296, 16.156], [10.06, 7.42, 6.572], [2.42, 7.739, 7.711], [3.911, 8.36, 10.074], [9.967, 1.749, 13.723], [0.73, 3.221, 9.923], [6.186, 5.656, 10.291], [6.4, 3.985, 7.119], [6.814, 5.051, 14.434], [4.932, 5.094, 11.164], [7.216, 0.933, 12.983], [7.18, 6.887, 6.266], [9.618, 8.591, 7.624], [5.81, 0.098, 12.917], [2.889, 2.609, 8.635], [0.79, 9.446, 10.26], [1.237, 2.443, 11.345], [7.595, 4.983, 9.786], [6.654, 5.325, 6.176], [0.483, 6.961, 11.267], [2.307, 5.9, 5.915], [6.117, 7.909, 5.535], [5.219, 4.665, 14.241], [0.992, 3.598, 7.109], [4.25, 3.962, 10.247], [8.722, 7.001, 5.706], [9.136, 8.363, 11.337], [6.251, 1.048, 8.683], [8.091, 9.01, 7.989], [5.396, 4.501, 12.572], [3.432, 8.661, 8.561], [2.108, 1.117, 10.762], [0.521, 1.095, 14.723], [0.709, 1.144, 8.556], [8.034, 3.925, 10.911], [4.889, 4.062, 7.688], [9.365, 6.755, 11.19], [2.571, 5.163, 8.389], [4.986, 8.916, 6.16], [0.286, 9.234, 13.057], [1.574, 0.162, 9.54], [7.982, 0.315, 11.626], [0.806, 8.001, 5.668], [0.138, 6.085, 7.333], [6.625, 2.439, 6.538], [4.055, 5.728, 14.516], [6.629, 8.541, 11.546], [5.988, 6.125, 17.938], [10.422, 1.817, 12.141], [8.734, 6.164, 9.828], [3.732, 7.802, 11.584], [2.778, 10.134, 8.554], [0.792, 8.598, 11.681], [1.266, 2.675, 8.444], [3.678, 4.028, 8.755], [6.469, 0.862, 7.058], [3.794, 6.201, 11.394], [6.026, 8.977, 13.022], [6.952, 2.464, 12.786], [7.447, 4.266, 8.318], [7.717, 10.283, 7.002], [4.834, 8.659, 7.767], [3.55, 8.438, 5.474], [7.899, 9.341, 11.009], [1.484, 5.181, 7.163], [7.299, 7.582, 7.752], [2.134, 3.314, 12.289], [7.921, 9.547, 9.448], [8.582, 0.798, 13.957], [5.354, 0.035, 6.133], [4.654, 8.146, 12.878], [2.321, 7.546, 6.096], [7.097, 8.815, 14.186], [1.146, 7.355, 15.349], [2.898, 4.335, 23.133], [5.344, 7.83, 23.181], [9.408, 3.284, 14.022], [5.663, 6.078, 21.369], [6.78, 0.83, 21.649], [3.433, 6.825, 17.477], [2.942, 6.074, 21.173], [9.556, 8.995, 15.728], [1.337, 9.306, 17.136], [8.197, 9.577, 21.172], [6.781, 4.329, 21.655], [8.151, 7.83, 23.13], [2.897, 0.83, 23.124], [1.532, 7.827, 21.65], [5.339, 0.825, 23.174], [7.912, 4.157, 12.993], [6.807, 0.858, 19.532], [9.667, 8.548, 18.773], [10.357, 7.653, 17.187], [6.836, 3.02, 17.038], [8.145, 0.832, 23.125], [9.572, 3.371, 18.141], [7.816, 10.169, 15.831], [9.445, 6.077, 22.758], [1.725, 7.779, 19.553], [1.532, 4.329, 21.655], [4.197, 9.575, 22.752], [5.662, 2.58, 21.366], [0.417, 9.578, 21.371], [7.823, 2.433, 18.695], [0.828, 5.986, 17.697], [5.342, 4.325, 23.184], [1.59, 4.146, 19.537], [8.191, 2.583, 21.172], [4.194, 6.076, 22.76], [1.529, 0.83, 21.653], [2.942, 2.586, 21.174], [7.624, 6.072, 18.927], [6.783, 7.827, 21.654], [0.387, 2.428, 19.223], [0.413, 6.077, 21.364], [4.152, 9.412, 18.51], [6.934, 7.941, 19.531], [5.068, 8.09, 15.878], [8.221, 9.86, 19.024], [8.149, 4.335, 23.13], [2.945, 9.575, 21.168], [0.412, 2.578, 21.363], [1.733, 0.927, 19.412], [4.477, 1.805, 17.096], [7.141, 4.227, 19.537], [8.849, 5.955, 12.491], [0.915, 9.597, 14.975], [7.072, 9.11, 17.335], [9.444, 9.577, 22.76], [2.279, 5.98, 18.894], [0.094, 7.825, 23.18], [0.088, 0.83, 23.182], [4.194, 2.578, 22.759], [9.488, 1.069, 19.506], [0.092, 4.326, 23.181], [8.739, 6.351, 17.274], [2.901, 7.828, 23.123], [3.308, 7.319, 15.5], [9.443, 2.578, 22.757], [5.409, 8.021, 17.817], [8.409, 0.748, 17.339], [2.298, 9.573, 18.875], [5.668, 9.576, 21.361], [8.191, 6.08, 21.172], [2.843, 9.195, 14.79], [9.313, 4.414, 16.119], [5.017, 3.284, 15.01], [4.597, 1.171, 10.107], [6.373, 1.029, 15.346], [3.71, 0.23, 15.932], [7.442, 6.973, 15.47], [10.134, 6.494, 14.187], [2.336, 8.323, 12.077], [7.919, 1.923, 9.828], [4.23, 2.055, 19.252], [1.538, 5.307, 12.398]]}, "run_times": ["melt and quench of 2 cells with the learned potential PET-MAD, 64 runs (156 atoms): 2,082 to 5,046 s each on 4 vCPUs (AMD EPYC, Intel Xeon).", "r²SCAN relaxation, 124 runs (156 atoms): 103 to 966 s each on 16 vCPUs (AMD EPYC, Intel Xeon).", "HSE06 single point, 4 runs (156 atoms): 426 to 676 s each on 16 vCPUs (AMD EPYC, Intel Xeon)."]}